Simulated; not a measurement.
{"formula": "Zr5TiIn3", "space_group": "P6_3/mcm", "property": "electric field gradients and quadrupole couplings", "method": {"name": "r²SCAN", "program": "dft", "known_error": "In our tests on 74 crystals, none a known magnet or with a U, 83 quadrupole couplings lay typically 10% from the measured ones, but small ones can be far off, and in four salts with nearly degenerate d orbitals Fe's Mössbauer splittings were mostly 1.6 to 3 times too large."}, "notes": ["The gradients are for atoms at rest. Vzz is the tensor's principal value of largest size. A coupling is the size of eQVzz/h, for the isotope's tabulated quadrupole moment Q (Stone, IAEA, INDC(NDS)-0833, 2021). A site's number counts its element's sites in the structure's order.", "Spin–orbit coupling is left out, which can move the gradients at and beside In. In our tests it moved some heavy elements' by next to nothing, and Bi's in Bi₂Se₃ by over half.", "The gradients are those of the magnetic state, whose order, uneven filling of the orbitals or slight distortion can give a site a gradient or an asymmetry that the structure's symmetry forbids. Where it makes a site's atoms differ, the largest is given. An NQR line leaves out the hyperfine field of that order, which would split it.", "The remaining notes are on the crystal's structure and ground state.", "r²SCAN can give a metal moments that are too large, or that the real one lacks, and can choose the wrong order."], "caution": "Some of these results are doubtful; see the notes after them.", "structure": {"cell": {"a": 8.707, "c": 6.022}, "sites": [["Zr", "4d", "1/3", "2/3", 0], ["Zr", "6g", 0.3197, 0, 0.25], ["Ti", "2b", 0, 0, 0], ["In", "6g", 0.657, 0, 0.25]], "relaxed_in": "r²SCAN", "starting_structure": "a calculated one from the Alexandria database"}, "values": {"sites": {"Zr1": {"Vzz_1e21_V_per_m2": 3.01, "asymmetry": 0.02, "isotope": "91Zr", "quadrupole_coupling_size_MHz": 12.8, "highest_NQR_line_MHz": 3.85}, "Zr2": {"Vzz_1e21_V_per_m2": -5.86, "asymmetry": 0.31, "isotope": "91Zr", "quadrupole_coupling_size_MHz": 24.9, "highest_NQR_line_MHz": 7.34}, "Ti": {"Vzz_1e21_V_per_m2": -1.31, "asymmetry": 0.01, "isotope": "49Ti", "quadrupole_coupling_size_MHz": 7.81, "highest_NQR_line_MHz": 1.67}, "In": {"Vzz_1e21_V_per_m2": -5.19, "asymmetry": 0.12, "Vzz_axis": "at right angles to c", "isotope": "115In", "quadrupole_coupling_size_MHz": 96.8, "highest_NQR_line_MHz": 16.1}}}, "ground_state": {"method": "r²SCAN", "program": "dft", "energy_above_hull_meV_per_atom": 21, "magnetic_order": "antiferromagnetic", "kind_of_order_is_decided_in_this_method": false}, "notes_on_the_results": {"notes": ["Among the atoms of In, Vzz lies along 3 different directions.", "By Löwdin's projections, In's p orbital along the axis of Vzz holds 0.92 electrons, and the two across it 0.88 each on average. These counts move charge from anions to cations, so they compare only between sites with like neighbours, and to about 0.03 electron. In our tests an imbalance of under 0.2 electron followed the gradient poorly.", "At Zr1, Zr2 and Ti, a coarser mesh of k-points may change the gradient by up to a quarter, or by 0.04 × 10²¹ V/m² where it is small.", "The remaining notes are on the crystal's structure and ground state.", "The magnetic order is undecided, since the lowest states are too close to rank with confidence."]}, "run_times": {"this_property": ["r²SCAN single point with electric field gradients, 2 runs (36 atoms, spin-polarised): 84 s (140 k-points) and 91 s (105 k-points) on 16 vCPUs (AMD EPYC).", "r²SCAN single point (36 atoms, 162 k-points, spin-polarised): 3.8 min on 16 vCPUs (Intel Xeon).", "Together these used 1.8 vCPU-hours."]}}